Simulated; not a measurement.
{"fragment": "CHNH2", "formula": "CH3N", "face": "NiSi₂(111)", "about": "Part of a network of reactions for the thermal atomic layer deposition of NiSi2 on itself. The slab was cut from the crystal at rev-vdW-DF2's lattice (a = 5.437 Å), and is 10.9 Å thick, with its lowest 50% of atoms held and Si outermost. In rev-vdW-DF2 it had the lowest surface energy of 18 endings of 9 low-index faces that aren't polar, each in its smallest cell, at chemical potentials midway between those of the film's equilibria with its two neighbouring solids. In rev-vdW-DF2's tests of this slab with Cl, CO and an adatom, a finer k-mesh than the energies' moved an energy of adsorption by up to 0.02 eV (2.5%), a wider cell (where the site was the same) by 0.009 eV (1.1%), and more held layers by 0.01 eV (1.2%), where the percentages are of those energies' mean size.", "method": "Plane-wave PAW DFT. rev-vdW-DF2 made the structures and vibrations, from starts that learned potentials proposed, and r²SCAN+rVV10, optB88-vdW and RPBE are single points on those structures. optB88-vdW is close kin to rev-vdW-DF2, so their agreement shows little, and RPBE has no dispersion, so it binds large fragments too weakly. A star marks what is adsorbed. Each fragment is alone in its cell on a clean face, where a film that grows is crowded and rough. Energies are electronic, with no zero-point energy unless they say so. The slab is Ni36Si72, with its lowest 54 atoms held, in a cell of 1.15 nm² by 27.5 Å, with a dipole correction. Its k-mesh is 2×2 shifted for structures and 3×3 shifted for energies, which are extrapolated from a Gaussian smearing of 0.2 eV. Each energy had a search for lower electronic states. rev-vdW-DF2's also tested for a magnet, and the other methods have spin only where it found one. Free molecules and solids were relaxed in rev-vdW-DF2 too, in cells and meshes of their own, and each method has one cutoff for them and the slab. Atoms count as bonded within 1.22 times the sum of their covalent radii plus 0.1 Å, and hollows of different stacking aren't told apart. Wavenumbers are with the slab held still, so by the reduced mass the stretch of a bond to one of its atoms is too low, by up to about half where that atom is much the lighter.", "search": "The learned potential PET-MAD relaxed 40 starts, which were made by docking it at random sites. It then tried 16 changes to the lowest. Another learned potential relaxed 96 more starts. DFT relaxed 4 of the proposed structures.", "known_errors": ["Against 9 binding energies of H, O and small molecules on Ru, Rh and Ir, derived from measurements, the mean absolute error was 0.33 eV (29% of the mean size) in rev-vdW-DF2, 0.49 (43%) in r²SCAN+rVV10, 0.33 (29%) in optB88-vdW and 0.29 (25%) in RPBE. In rev-vdW-DF2, all of them were too strong. RPBE's error is mostly that of NH₃ and two alkanes, which it binds too weakly or not at all. In rev-vdW-DF2, 7 differences between them of over 0.2 eV (0.61 on average) were 25% off, and 100% had the right sign. So rev-vdW-DF2 missed our pass mark (0.2 eV and 25%, with differences under 50% off and 85% right in sign). Trends between faces are barely tested. No measured case had a halogen, a precursor or a large ligand, or was on Mo or a compound.", "A random 75 early fragments were searched again, about three times as hard and from another seed. In rev-vdW-DF2 that found a state over 0.1 eV lower (3% of a mean formation energy) in 6 of them, by at most 0.8 eV. The larger ones among them had had about 50 to 65 starts on PET-MAD, where later ones have 112."], "formation_energy_eV": {"reaction": "CH4(g) + NH3(g) → CHNH2* + 2 H2(g)", "rev-vdW-DF2": 1.48, "r²SCAN+rVV10": 1.59, "optB88-vdW": 1.45, "RPBE": 2.09, "range": "0.64 eV, 39% of their mean size (0.14 eV without RPBE)", "signs": "agree"}, "in_rev-vdW-DF2": {"bonded": "C to 1 Si", "bonds_to_the_slab_Å": {"C1–Si(s)": [1.85]}, "own_bonds_Å": {"C1–H2": 1.1, "C1–N3": 1.33, "N3–H4": 1.02, "N3–H5": 1.03}, "bader_charge_e": -0.37, "bader_charges_e": {"C1": -0.13, "H2": 0.07, "N3": -1.13, "H4": 0.41, "H5": 0.41}, "work_function_eV": {"clean": 4.74, "with_it": 3.93}, "largest_move_of_a_slab_atom_Å": 0.06, "poses_and_their_eV_above_it_on_the_structures_mesh": [["C to 1 Si", 0.0], ["C to 1 Ni and 1 Si; N to 1 Si", 0.16]], "structure_Å": "C1 0.00 0.00 1.67; H2 0.90 -0.44 2.12; N3 -1.09 -0.03 2.43; H4 -1.14 -0.58 3.29; H5 -1.97 0.36 2.07; Si(s) 0.07 0.69 -0.04"}, "run_times": ["a search for a fragment's poses with the learned potential PET-MAD (113 atoms): 513 s on 16 vCPUs (Intel Xeon).", "relaxations with a learned potential, and not DFT (113 atoms): 12 s on one shared H100.", "rev-vdW-DF2 relaxation of a slab, 5 runs (108 to 113 atoms): 33 to 335 s each on 16 vCPUs (AMD EPYC, Intel Xeon).", "rev-vdW-DF2 single point on a slab, with a search for lower electronic states, 3 runs (108 to 113 atoms): 26 to 305 s each on 16 vCPUs (AMD EPYC).", "r²SCAN+rVV10 single point on a slab, with a search for lower electronic states, 2 runs (108 to 113 atoms): 128 to 425 s each on 16 vCPUs (AMD EPYC, Intel Xeon).", "optB88-vdW single point on a slab, with a search for lower electronic states, 2 runs (108 to 113 atoms): 47 to 54 s each on 16 vCPUs (AMD EPYC).", "RPBE single point on a slab, with a search for lower electronic states, 2 runs (108 to 113 atoms): 45 to 53 s each on 16 vCPUs (AMD EPYC, Intel Xeon).", "rev-vdW-DF2 force constants of an adsorbate by finite differences in the DFT code (113 atoms): 797 s on 16 vCPUs (Intel Xeon)."]}